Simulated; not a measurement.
{"formula": "InSbO4", "space_group": "P2_1/c", "property": "point defect", "of": {"defect": "Si on Sb's site"}, "method": {"name": "r²SCAN supercell at one k-point, searched from several starting structures in PBEsol, relaxed in VASP, given its energies by single points in our DFT code, corrected for its size, and set against HSE06's band edges", "program": "VASP 6.6.1 for the supercells' structures, with our DFT code for their energies, our DFT code for the band edges and the permittivity, and pydefect 0.10.1 for the correction", "known_error": "Twenty-four acceptors' levels were 0.26 eV from measured ones on average, and mostly too deep, and localised holes were up to 0.8 eV too deep; formation energies were 0.5 eV off for Schottky and Frenkel pairs, nearly all in halides, and a like calculation of neutral oxygen vacancies was 0.8 eV off. All those tests but the oxygen vacancies' had VASP's energies for the supercells, and not our DFT code's. The cells weren't relaxed again in our DFT code, which would usually change the energies only slightly. A capture's relaxation and emission peak are more sensitive to that."}, "notes": ["Charges from +3 to −1 were calculated, in a supercell of 72 atoms whose images lie 9.6 Å apart. There, at one mean-value k-point, away from Γ, VASP relaxed 14 defect structures with PBEsol, and then, with r²SCAN, the best at each charge that the defect held. A relaxation stops, often at its first step in the second functional, once it is predicted to gain under 4 meV more in the first or 8 meV in the second, and that gain is counted. One that runs out of steps may have up to 50 meV left. The size correction (after Kumagai and Oba) uses a static permittivity of 9.8 to 13.0 by axis.", "O₂ is taken as no richer than at 1000 K and 1 bar, and all else is at 0 K.", "This Si has no valence electron left to give once the defect's charge is −1, so at +1 the further holes are on the host's atoms. Only the nearest neighbours are listed, so longer bonds may be left out. HSE06 often makes so wide a gap too narrow, by a few tenths of an eV or, in the widest, by over 2 eV, so levels may lie further from one edge or both than is given, and one just inside the true gap may be missed. The edges' error also passes into the formation energies of charged states, and of those with a shallow or localised carrier.", "The remaining notes are on the crystal's structure and ground state.", "The gap of an oxide of Zn, Cd, In or tetravalent Sn in r²SCAN is often half the real one."], "caution": "Some of these results are doubtful; see the notes after them.", "structure": {"cell": {"a": 5.754, "b": 4.802, "c": 5.691, "beta": 111.22}, "sites": [["In", "2a", 0, 0, 0], ["Sb", "2d", 0.5, 0, 0.5], ["O", "4e", 0.1712, 0.1714, 0.3686], ["O", "4e", 0.3631, 0.7141, 0.6737]], "relaxed_in": "r²SCAN", "starting_structure": "a calculated one from the Alexandria database"}, "values": {"host_band_gap_eV": 2.74, "stable_charges": null, "transition_levels": [{"charges": "+1/0", "above_valence_band_eV": null, "below_conduction_band_eV": null}, {"charges": "0/-1", "above_valence_band_eV": 1.33, "below_conduction_band_eV": 1.41, "kind": "hole localised at the defect"}], "formation_energy_with_fermi_level_at_valence_band_top_eV": {"+1": null, "0": 3.09, "-1": 4.42}, "formation_energy_with_fermi_level_in_mid_gap_eV": 3.05, "growth_for_these_energies": {"favours_the_defect": "most", "chemical_potentials_from_elements_at_0_K_eV": {"Si": -6.86, "Sb": -2.84}, "in_equilibrium_with": ["O₂ gas at 1000 K and 1 bar", "solid In₂Si₂O₇ from the Materials Project"]}, "unpaired_electrons": {"+1": null, "0": 1, "-1": 0}, "capture_of_a_carrier": {"charge_before": 0, "captures": "electron", "zero_phonon_line_eV": 1.41, "relaxation_energy_eV": 1.01, "mean_phonon_energy_meV": 61, "huang_rhys_factor": 16.7, "classical_barrier_to_nonradiative_capture_eV": 0.04, "emission_peak_if_radiative_eV": null, "emission_width_at_300_K_eV": null}}, "ground_state": {"method": "r²SCAN", "program": "our DFT code", "energy_above_hull_meV_per_atom": 0, "magnetic_order": "none"}, "notes_on_the_results": {"notes": ["Aligned by the mean electrostatic potential, HSE06's valence-band top lies 0.88 eV below r²SCAN's, and its conduction-band bottom 0.23 eV above r²SCAN's, whose gap is 1.62 eV with the supercell's settings. These values leave out spin–orbit coupling, which hardly changes the ground state's gap. Unless it is said below, a deep level stays put while those edges move, so its depth changes by that edge's shift.", "The formation energies and levels are from single points in our DFT code with r²SCAN, at the same k-point, on the structures that VASP relaxed: the perfect cell's and the defect's at charges of +2, +1, 0 and −1, and also as the trapped hole distorts it. The elements' energies are our DFT code's too, as the chemical potentials are. The structures, the spins, the orbitals that decide which states count and the relaxation that follows a capture are VASP's. So are r²SCAN's own gap and band edges above, and the energy by which the perfect crystal traps a carrier, which therefore compares only roughly with the energies here.", "The level (+1/0) isn't settled, since if the localised hole comes out too deep, it comes out too near the valence band. At the level (0/−1) the hole is localised on a single O (one with 2 In and 1 Si neighbours). Its energy is taken from the orbital that it empties, in the distorted cell with that orbital filled, since r²SCAN would spread it out, and moves with the valence-band top from r²SCAN to HSE06.", "At a charge of −1, it has 6 O at 1.75 to 1.90 Å, where Sb had 6 O at 1.95 to 2.02 Å. At a charge of +1, it has 6 O at 1.68 to 1.90 Å, where Sb had 6 O at 1.95 to 2.02 Å, and lies 0.3 Å off the site, and one O atom has moved 0.9 Å off its site, and two O have formed a bond of 1.54 Å. At a charge of +2, with one unpaired electron and 54% of the atoms' spin on three O, it has 6 O at 1.67 to 1.89 Å, where Sb had 6 O at 1.95 to 2.02 Å, and lies 0.3 Å off the site, and one O atom has moved 0.9 Å off its site, and two O have formed a bond of 1.51 Å. At a charge of 0 the defect has the localised hole. 71% of its orbital is on one O, with 13% on another O nearby. The first O's bond to Si, of 1.75 Å, lengthens by 0.07 Å, and its 2 bonds to In, of 2.14 Å, lengthen by 0.13 Å.", "At a charge of 0 the defect can capture an electron from the conduction-band bottom, which frees 1.41 eV. The atoms then move, by 2.4 amu^½ Å in mass-weighted distance, and give 1.01 eV to phonons, so the emission peaks at 0.39 eV. Of that relaxation, 0.32 eV is the correction for the cell's size, mostly for the ions' polarisation beyond it. The motion and its forces are only those within the cell. By the forces that set off that motion, the phonons' mean energy is 61 meV, and so the Huang–Rhys factor is 17. That makes the band 0.59 eV wide at half its height in the cold, and 0.64 eV at 300 K. The two states' parabolas cross 0.04 eV up, which is the classical barrier to capture without light. Any error in HSE06's gap passes into these energies. Stiff modes rule the phonons' mean energy, so the Huang–Rhys factor is a lower bound. By these energies so much of what the capture frees goes to phonons that it would hardly give light, so its peak and width are only for information. In our tests in GaN, this method's emission peaks were 0.15 to 0.9 eV too low.", "This method gives each carrier all of its band edge's move from r²SCAN to HSE06, or none of it, though a carrier may really take a part. Carriers that several atoms near the defect share are given none, which may leave the calculated state too low at a charge of +2. So the energy at a charge of +2 turns on that, and isn't settled. That leaves the list of stable charges and the level (+2/+1) unsettled.", "At a charge of +2 the last hole lies on the host, is repelled by the defect, and is bound by less than the valence-band top moves from r²SCAN to HSE06, so that charge isn't counted. By this method a hole also traps itself in the perfect crystal, by 0.34 eV, so no more than the rest of its depth binds it to the defect. Whether a charge more positive than +1 is stable isn't known, since that turns on an energy that this method can't give.", "With two or more holes, this defect may have a lower structure than the search found, since two O atoms can then bond, and not every pair was tried. So the values that this is likeliest to change aren't given, and the others are for the structures that were found."]}, "run_times": {"this_property": ["Our DFT code, r²SCAN single point (12 atoms, 64 k-points): 11 s on 4 vCPUs (AMD EPYC).", "Our DFT code, HSE06 single point (12 atoms, 64 k-points): 28 s on 16 vCPUs (AMD EPYC).", "Our DFT code, r²SCAN single point with band energies (12 atoms, 126 k-points, bands at 4 k-points): 13 s on 4 vCPUs (AMD EPYC).", "Our DFT code, r²SCAN DFPT Γ-point phonons, permittivity and Born charges with their ground state (12 atoms, 96 k-points, further k-points of its own for the field's response): 83 s on 16 vCPUs (AMD EPYC).", "pydefect, finite-size charge corrections, 21 runs: 1 to 6 s each on 4 vCPUs, summing to 55 s.", "Our DFT code, r²SCAN single point, 6 runs (72 atoms, 1 k-point): from 30 s (charged cell) to 2.0 min (spin-polarised, charged cell) on 4 vCPUs (Intel Xeon), summing to 6.6 min.", "Our DFT code, r²SCAN single point with band energies (12 atoms, 126 k-points, bands at 16 k-points): 18 s on 4 vCPUs (Intel Xeon).", "Its runs, timed or not, include those on the perfect crystal, and any on an element, but not those behind its hull of competing phases."]}}